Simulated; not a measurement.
{"formula": "Pd5AuSe8", "space_group": "F-43m", "property": "optical response and colour of a metal", "method": {"name": "r²SCAN", "program": "dft", "known_error": "In our tests on 21 metals, its reflectance near 633 nm missed the measured one by 4 percentage points in the median, but by 19 to 28 in copper, TiN and AuAl₂, and in an earlier test by 38 in VN."}, "notes": ["The spectrum is that of independent particles, without local fields or spin–orbit coupling. The free electrons' damping isn't calculated, but taken as 0.1 eV. The transitions between bands are smeared by 0.1 eV, and their lifetimes, which would smooth peaks and dips, are left out.", "A reflectance is a flat surface's at normal incidence, and the colour is that of its mirror reflection in daylight. They and ε are means over polarisations. The film is free-standing and has that mean ε, and the sunlight is AM1.5G. The sphere is far smaller than the wavelength, and a value for a range is a mean over photon energy. The dip is the lowest clear local minimum from 390 to 750 nm, and its place is only rough.", "The lowest plasmon is taken as the first energy at which ε₁ rises through zero with an ε₂ under 2, or under 5 if that zero is sharp. The strongest peak of energy loss can lie far higher. Over 8 eV ε₁ often grazes zero, so the plasmon can be many eV wide, and another zero could have counted. Its energy hasn't been tested against measurement."], "values": {"unscreened_plasma_energy_of_free_electrons_eV": 2.74, "lowest_plasmon_eV": 18.31, "interband_onset_eV": null, "reflectance_percent": {"450 nm": 56, "550 nm": 54, "633 nm": 55, "650 nm": 54}, "permittivity_at_633_nm": {"ε1": -1.3, "ε2": 20}, "dip_in_reflectance": {"wavelength_nm": 510, "reflectance_percent": 50}, "interband_ε2": {"0.5 eV": 36, "0.75 eV": 35, "1 eV": 34, "1.25 eV": 27, "1.5 eV": 26, "2 eV": 19, "3 eV": 9.9, "5 eV": 4.4}, "plasmonic_quality_−ε1/ε2_at_633_nm": 0.07, "colour_CIELAB": {"L*": 78, "a*": 3, "b*": -1, "C*": 3}, "sunlight_absorbed_by_an_opaque_piece_percent": 44, "daylight_through_a_10_nm_film_percent": 26, "absorption_of_a_small_sphere_in_water_um2_per_um3": {"400 to 700 nm": 19, "700 to 1350 nm": 5.3}, "mean_interband_ε2_from_800_to_2500_nm": 31}, "structure": {"cell": {"a": 10.627}, "sites": [["Pd", "4a", 0, 0, 0], ["Pd", "16e", 0.626, 0.626, 0.626], ["Au", "4c", 0.25, 0.25, 0.25], ["Se", "16e", 0.3882, 0.3882, 0.3882], ["Se", "16e", 0.8646, 0.8646, 0.8646]], "relaxed_in": "r²SCAN", "starting_structure": "a calculated one from the Alexandria database"}, "ground_state": {"method": "r²SCAN", "program": "dft", "energy_above_hull_meV_per_atom": 44, "magnetic_order": "none"}, "notes_on_the_results": {"notes": ["The mean ε₁ first rises through zero at 0.55 eV, but with an ε₂ of 33 that is too damped to count as a plasmon. The lowest zero that is sharp, or has little loss, is the plasmon at 18.31 eV.", "Up to 8 eV, the mean ε₂ of the transitions between bands has local peaks of 42 at 0.9 eV and 5.1 at 7.0 eV. It is already over 1 at 0.3 eV, the lowest energy that is looked at, so no onset is given. A clear window, in which it stays under 1 just above the plasmon, is looked for only where the plasmon lies under 5 eV.", "Between 0.5 and 5 eV, a small sphere of it in water absorbs with its most prominent peak at 3.84 eV, where its cross-section for each volume is 81 μm² per μm³ and ε is −1.9 + 4.5i. The sphere's plasmon needs ε₁ near −3.5 and a small ε₂."]}, "run_times": {"this_property": ["r²SCAN single point with independent-particle optics (14 atoms, 6×6×6 k-mesh, 230 bands, k·p interpolation between the k-points): 2.4 min on 4 vCPUs (Intel Xeon)."]}}